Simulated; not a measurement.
{"title": "Selective deposition: HfCl₄ [hafnium tetrachloride] on a layer of the inhibitor EtOH [ethanol] on bare C54-TiSi₂(001)", "layer": {"each_molecule_binds_by": "EtOH → C₂H₅O* + H*", "molecules_in_the_full_cell": 8, "molecules_per_nm2": 5.1, "note": "The layer is taken as given here, whether or not it would form and last at a process's temperature."}, "notation": "A star marks what is bound to the surface, and an inhibitor's group is written as its formula in square brackets.", "series": [{"series": "Selective deposition: HfCl₄ [hafnium tetrachloride] on a layer of EtOH [ethanol] on each surface", "what_changes": "the surface"}, {"series": "Selective deposition: each precursor on a layer of EtOH [ethanol] on bare C54-TiSi₂(001)", "what_changes": "the precursor"}, {"series": "Selective deposition: HfCl₄ [hafnium tetrachloride] on a layer of each inhibitor on bare C54-TiSi₂(001)", "what_changes": "the inhibitor"}], "method": {"slab": "The slab was cut from the bulk crystal, with 4 atomic layers. The lowest 2 are held at the bulk's places. Learned potentials proposed the layer's packing. For this record DFT relaxed all but the 48 held atoms of the slab's 168 (Ti₃₂Si₆₄C₁₆H₄₈O₈), in a periodic cell of 12.55 by 12.62 Å at 98° (1.57 nm²) that is 30 Å high. Those atoms and that height are the full layer's.", "dft": "Plane-wave PAW DFT, with a cutoff of 540 eV (around which the plane waves fade out), a 2×2 mesh of k-points shifted from Γ by 0.5 and 0.5 of a step, Gaussian smearing of 0.2 eV and a dipole correction. Each gas is one molecule in a box, at the same cutoff. Structures were converged on r²SCAN+rVV10's own forces, to 0.05 eV/Å, or at worst 0.1, unless a doubt says otherwise, by our optimiser, in which a learned potential only chooses the next point. Each energy is then a single point with a search for lower electronic states, magnetic ones included. The values in optB88-vdW and rev-vdW-DF2 are such single points on r²SCAN+rVV10's structures, and not those methods' own minima or saddles.", "search": "The structures were proposed by the potential PET-MAD (PET-MAD-S 1.6, learned from r²SCAN without spin), with D3(BJ) added. For binding, the whole precursor was dropped on the layer from up to 32 starts, and the lowest were briefly annealed with the layer. A reaction's own start counts as bound too, unless the potential's way in to it has a hump that would hinder it. A lower start behind such a hump is noted, or listed as a reaction if it binds by over 1.8 eV. Each search's energies count from the lowest, in DFT, of a few forms of the layer alone, among them any lower one that it had itself made. These reactions were searched, unless a note says otherwise: the sort that is fastest on the clean face and up to two others, at the roomiest places that the layer leaves, and the likeliest of a few sorts of attack on the inhibitor. For each, the precursor was lowered into the layer from up to 32 starts, held with its bonds half made, and annealed. The lowest structures were climbed to saddles, or scanned along those bonds. Where the top was low, the precursor was also drawn back out by stages, to look for a higher point on its way in. DFT then converged the best path's top and its products, but didn't follow the path between them. A saddle has a negative curvature in DFT along the reacting bonds, and may have soft unstable motions besides. Where none was reached, the top is a structure that springs held, without the springs' energy, which can lie above or below the true saddle. Where the way in has a top too, the values are for the one whose free energy at 500 K is estimated to be higher, and each rate takes whichever is higher by its own method and temperature. A second learned potential also annealed some of the best structures, and its structure is used where DFT found that clearly lower. A lower pose or path, or another reaction altogether, may exist.", "states": "All of these are r²SCAN+rVV10's, unless a key names another method. An atom's number is its place in the cell, and a bonded neighbour is any atom within about 1.3 times the sum of the covalent radii, which at a saddle can be a mere contact. Energies count from the surface before the step, with any arriving gas far away. The dipole is the whole cell's, and is positive where its positive end is on top. The room above a site is the mean distance to the inhibitors' nearest heavy atom from points 1.5, 3 and 4.5 Å above it, each counted up to 6 Å. Positions are those of the precursor and the atoms that hold it, with the vacuum along +z.", "rates": "Rates are by transition-state theory, from each named method's energies on r²SCAN+rVV10's structures, with a value for each temperature. The spread is the range of the methods' logarithms. rev-vdW-DF2 and optB88-vdW are close kin, so their agreement shows little. Gases are ideal, with their translation, rigid rotation, symmetry number and spin. Vibrations from the clean face are r²SCAN+rVV10's harmonic ones for the same sort of state without the inhibitor, so they leave out any entropy that crowding takes. Estimated vibrations come from a rule of ours, which turns a gas's rigid motions into soft vibrations and is fitted to calculated ones, so their prefactors are only typical ones. On 919 calculated states, most of them outside that fit, it misses the free energy's thermal part by 12% on average (about 13-fold in a rate at 280 °C), and by far more with bulky ligands, so it's shifted to match a like calculated state where there is one. Every site is taken to cover 0.2 nm², to match the calculated one, to ignore its neighbours and to trap each molecule that strikes it while it's empty. Desorption follows from that by detailed balance. “At once” marks a constant over kT/h, about 10¹³ s⁻¹, where this theory fails and no spread is given. A reaction's rate is how fast an unreacted site is converted for good, if that were its only reaction. A product can fall back until its by-product leaves, or until a further step uses it up, which is assumed to take a second. Only the time that a site spends unreacted is counted, so a rate can exceed that step's. The rate includes the wait for a molecule, so it can't exceed the collisions, and methods that all reach that limit may still differ on the barrier. Tunnelling, other conformers and a weakly bound molecule's free gliding are left out, so the spread isn't the whole error. These are single steps on an ideal face, and not rates of growth. An unbonded top on the way in has a loose molecule's estimate, plus 0.14 eV at 500 K, which is the mean excess of six such tops' own vibrations on oxides."}, "known_errors": ["This method's transition states missed our check against measurements: r²SCAN+rVV10 put 18 of 19, mostly of small molecules on silicon and metals, lower against the gas than experiments do, and was off by 0.38 eV on average (76% of their mean size, or 3.7 decades in a rate at 250 °C), and rev-vdW-DF2 by 0.30 eV (59%). A second check judged r²SCAN+rVV10's mean errors by pass marks that we fixed beforehand. Its measurements are mostly of small molecules, and its desorptions mostly of weakly bound ones, near 200 K. The 55 free-energy barriers to desorption from metals were 22% off, mostly too high, which passes, but is no better than guessing one value for all (rev-vdW-DF2 was 30% off, mostly too low, and misses). Without Au and Ag r²SCAN+rVV10's error is 32%, which would miss. The 31 on bare oxides and graphite were 18% off, which passes (rev-vdW-DF2 was 29% off, and misses). The 20 prefactors of desorption were 1.5 decades off, mostly too high, which only just passes, but is no better than guessing one value for all. The 16 free-energy barriers to a first reaction on metals were 26% off, mostly too low, which misses (rev-vdW-DF2 was 26% off, mostly too low, and misses). The 14 free-energy barriers to a layer's decomposition on metals were 51% off, mostly too high, which misses, and is no better than guessing one value for all (rev-vdW-DF2 was 50% off, and misses). The worst was four times too high, in a perfect layer that left its fragments no free site, and 3 more layers gave no value. The 10 chances that a precursor reacts at a collision were 4.2 decades off, too high in 8, which misses, and is no better than guessing one value for all (rev-vdW-DF2 was 4.0 decades off, too high in 8, and misses). About half of those references are our estimates from the dose that saturates a face, whereas the calculation is for its best site. The 12 chances that H₂ or CH₄ reacts at a collision with a metal were 1.6 decades off, too high in 12, which passes (rev-vdW-DF2 was 1.0 decades off, too high in 10, and passes). The 43 full layers' densities were 27% off, which misses. On metals the outcome was right for 42 of 43 molecules that react on heating, and 18 of 27 that leave whole, which misses. Another 5 of its slowest cases hadn't ended. No rate was checked for a precursor of Mo, Ru or Hf, on a native oxide, or for any precursor on a layer.", "The layer is one packing in a small periodic cell, on an ideal slab, and a missing molecule repeats in every cell. A real layer has a range of gaps, and boundaries and dirt, and can spread aside to make room. A co-reactant can also change it, as by hydrolysing a silane's remaining ligands. So these numbers don't say whether a real film grows. No barrier in a layer has been checked against a measurement.", "Forty cases on layers were searched again, from another seed and with twice the effort. In r²SCAN+rVV10, 76 bound states moved by 0.06 eV on average (5% of the binding), and three were lower by 0.2 to 0.9 eV. 126 reactions' tops moved by 0.15 eV (13% of their mean distance from the gas's level): 12 were lower by 0.2 to 1.3 eV, and 14 higher by 0.2 to 1.0. So the fastest rate at 250 °C moved over a hundredfold on 17 of 75 faces. Both searches share their potentials and their rules for sites, and can miss the same path.", "Outside the rates, energies are electronic ones, extrapolated to no smearing, with no zero-point, thermal or entropy terms and no spin–orbit coupling. They hold for this slab and coverage, and the slab's size wasn't varied for this case.", "These are calculated steps on ideal slabs, and no forecast of whether or where a film grows, even where the methods agree. A rule that we built on such steps called 22 of 50 published cases of selective deposition rightly (44%), where always saying “no selectivity” gets 25.", "The TiSi₂(001) slab isn't in its lowest form. The values here count from the slab as it was prepared, unless they say otherwise. We didn't test whether a state has taken a lower form."], "on_the_full_layer": {"the_layer_alone": {"room_above_the_roomiest_site_Å": 2.4, "work_function_eV": 3.41, "dipole_e_Å": 0.43}, "binding": {"value": {"quantity": "adsorption energy of the whole precursor, which is negative where it binds", "eV": {"r²SCAN+rVV10": -0.35, "optB88-vdW": -0.47, "rev-vdW-DF2": -0.31}, "agreement": "The slab's 3 methods with dispersion agree on the sign, and span 0.16 eV, or 46% of r²SCAN+rVV10's value."}, "held_by": "no bond or hydrogen bond, going by distances", "shortest_distances_Å": {"its Cl to an inhibitor's H": 2.95}, "height_of_its_Hf_above_the_undisturbed_layer's_highest_heavy_atom_Å": 3.0, "bader_charge_of_the_bound_molecule_e": 0.01}, "reactions": [{"sort": "scission of its Hf–Cl bond", "equation": "HfCl₄ → HfCl₃* + Cl*"}, {"sort": "an attack at the O that anchors the inhibitor, with a ligand going to the face's Si", "equation": "[C₂H₅O]* + HfCl₄ → Cl* + [C₂H₅O]HfCl₃"}], "rates": {"celsius": [150, 250, 350], "gas_pressure_Pa": 10, "log10_collisions_with_a_site_per_second": [4.2, 4.1, 4.1], "the_whole_molecule": {"vibrations": "estimated", "entropy_of_adsorption_J_per_mol_K_at_250_C_and_1_bar": -164, "desorption": {"log10_rate_constant_per_second": {"r²SCAN+rVV10": ["at once", "at once", "at once"], "rev-vdW-DF2": ["at once", "at once", "at once"], "optB88-vdW": [12.3, "at once", "at once"]}}, "log10_share_of_sites_taken_if_it_did_not_react": {"r²SCAN+rVV10": [-9.5, -10.1, -10.5], "rev-vdW-DF2": [-10.0, -10.5, -10.8], "optB88-vdW": [-8.1, -9.0, -9.5], "spread": [1.9, 1.5, 1.3]}}, "reactions": [{"equation": "HfCl₄ → HfCl₃* + Cl*"}, {"equation": "[C₂H₅O]* + HfCl₄ → Cl* + [C₂H₅O]HfCl₃, where the inhibitor's group is in square brackets", "vibrations": "estimated", "over_its_transition_state_from_the_bound_molecule": {"log10_prefactor_per_second_at_250_C": 11.9, "arrhenius_activation_energy_eV_at_250_C": {"r²SCAN+rVV10": 0.65, "rev-vdW-DF2": 0.84, "optB88-vdW": 0.82}, "log10_rate_constant_per_second": {"r²SCAN+rVV10": [4.3, 5.7, 6.7], "rev-vdW-DF2": [2.0, 3.9, 5.2], "optB88-vdW": [2.1, 4.0, 5.3], "spread": [2.3, 1.8, 1.5]}}, "log10_reverse_rate_constant_per_second": {"r²SCAN+rVV10": [12.2, 12.4, 12.5], "rev-vdW-DF2": [12.4, 12.5, 12.6], "optB88-vdW": [12.4, 12.5, 12.6], "spread": [0.2, 0.1, 0.1]}, "log10_chance_that_a_colliding_molecule_reacts_before_it_leaves": {"r²SCAN+rVV10": [-9.4, -8.5, -7.8], "rev-vdW-DF2": [-12.1, -10.7, -9.7], "optB88-vdW": [-10.1, -9.1, -8.3], "spread": [2.7, 2.2, 1.9]}, "log10_rate_per_site_per_second_if_it_were_the_only_reaction": {"r²SCAN+rVV10": [-5.2, -4.4, -3.7], "rev-vdW-DF2": [-8.0, -6.6, -5.6], "optB88-vdW": [-6.0, -5.0, -4.3], "spread": [2.8, 2.2, 1.9]}}]}}, "on_the_layer_with_one_molecule_missing": {"the_layer_alone": {"room_above_the_roomiest_site_Å": 3.7, "work_function_eV": 3.41, "dipole_e_Å": 0.41}, "binding": {"value": {"quantity": "adsorption energy of the whole precursor, which is negative where it binds", "eV": {"r²SCAN+rVV10": -0.57, "optB88-vdW": -0.71, "rev-vdW-DF2": -0.5}, "agreement": "The slab's 3 methods with dispersion agree on the sign, and span 0.21 eV, or 37% of r²SCAN+rVV10's value."}, "held_by": "no bond or hydrogen bond, going by distances", "shortest_distances_Å": {"its Cl to the face's Ti": 3.7}, "height_of_its_Hf_above_the_undisturbed_layer's_highest_heavy_atom_Å": 1.5, "bader_charge_of_the_bound_molecule_e": -0.02}, "reactions": [{"sort": "scission of its Hf–Cl bond", "equation": "HfCl₄ → HfCl₃* + Cl*"}], "not_searched": ["No further reaction was searched, since in the learned potential the precursor reacts freely with the face itself."], "rates": {"celsius": [150, 250, 350], "gas_pressure_Pa": 10, "log10_collisions_with_a_site_per_second": [4.2, 4.1, 4.1], "the_whole_molecule": {"vibrations": "estimated", "entropy_of_adsorption_J_per_mol_K_at_250_C_and_1_bar": -164, "desorption": {"log10_prefactor_per_second_at_250_C": 16.5, "arrhenius_activation_energy_eV_at_250_C": {"r²SCAN+rVV10": 0.45, "rev-vdW-DF2": 0.38, "optB88-vdW": 0.6}, "log10_rate_constant_per_second": {"r²SCAN+rVV10": [11.0, 12.1, 12.8], "rev-vdW-DF2": [11.9, 12.8, "at once"], "optB88-vdW": [9.4, 10.7, 11.6], "spread": [2.5, 2.1, null]}}, "log10_share_of_sites_taken_if_it_did_not_react": {"r²SCAN+rVV10": [-6.9, -8.0, -8.7], "rev-vdW-DF2": [-7.7, -8.7, -9.3], "optB88-vdW": [-5.2, -6.6, -7.6], "spread": [2.5, 2.1, 1.7]}}, "reactions": [{"equation": "HfCl₄ → HfCl₃* + Cl*"}]}}, "notes_on_the_results": {"doubts": ["This four-layer slab takes a slight (2×1) distortion, which is calculated and not a measured one."]}, "run_times": ["annealing of the layer with the learned potential PET-MAD and D3(BJ), 2 runs (159 to 168 atoms): 542 to 1,229 s each on 16 vCPUs (AMD EPYC).", "search for the precursor's poses on the layer with the learned potential PET-MAD and D3(BJ), 2 runs (164 to 173 atoms): 601 to 844 s each on 16 vCPUs (AMD EPYC, Intel Xeon).", "search for the precursor's reaction in the layer with the learned potential PET-MAD and D3(BJ), 3 runs (164 to 173 atoms): 3,436 to 5,052 s each on 16 vCPUs (AMD EPYC, Intel Xeon).", "r²SCAN+rVV10 relaxation of a molecule in the DFT code, with the learned potential PET-MAD choosing the steps, 2 runs (5 to 12 atoms): 19 to 61 s each on 8 vCPUs (AMD EPYC).", "r²SCAN+rVV10 single point of a molecule in the DFT code, with a search for lower electronic states, 2 runs (5 to 12 atoms): 35 to 69 s each on 8 vCPUs (AMD EPYC).", "r²SCAN+rVV10 relaxation, with the learned potential PET-MAD choosing the steps, 16 runs (159 to 173 atoms): 59 to 723 s each on 16 vCPUs (AMD EPYC, Intel Xeon).", "anneals by molecular dynamics, and relaxations with a learned potential, and not DFT, 5 runs (164 to 173 atoms): 140 to 271 s each on one shared H100.", "r²SCAN+rVV10 single point, with a search for lower electronic states, 13 runs (159 to 173 atoms): 830 to 2,199 s each on 16 vCPUs (AMD EPYC, Intel Xeon).", "r²SCAN+rVV10 held relaxation, with the learned potential PET-MAD choosing the steps (173 atoms): 152 s on 16 vCPUs (AMD EPYC).", "r²SCAN+rVV10 search for a saddle in the DFT code, with the learned potential PET-MAD choosing the steps, 4 runs (164 to 173 atoms): 239 to 1,752 s each on 16 vCPUs (AMD EPYC, Intel Xeon).", "rev-vdW-DF2 single point, with a search for lower electronic states, 13 runs (159 to 173 atoms): 332 to 1,250 s each on 16 vCPUs (AMD EPYC, Intel Xeon).", "optB88-vdW single point, with a search for lower electronic states, 13 runs (159 to 173 atoms): 317 to 834 s each on 16 vCPUs (AMD EPYC, Intel Xeon).", "rev-vdW-DF2 single point of a molecule in the DFT code, with a search for lower electronic states, 2 runs (5 to 12 atoms): 25 to 40 s each on 8 vCPUs (AMD EPYC).", "optB88-vdW single point of a molecule in the DFT code, with a search for lower electronic states, 2 runs (5 to 12 atoms): 25 to 40 s each on 8 vCPUs (AMD EPYC)."]}